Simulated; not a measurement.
{"formula": "NaLiPo", "space_group": "P4/nmm", "property": "orbital make-up of the electronic states", "method": {"name": "r²SCAN+rVV10, with Löwdin's projections of the states", "program": "our DFT code", "known_error": "In our tests on 61 crystals, our DFT code and VASP agreed within 0.05 eV on a centre and 1 point on a share nine times in ten, but another choice of orbitals often changes a share by 10 to 60% of itself, and typically moves a centre by 0.1 eV, or by 0.3 for an early metal's d and 0.7 for a metal's p."}, "notes": ["Our DFT code projects the states on free atoms' orbitals, made orthogonal by Löwdin's method, and our own script averages over energy, so counts and shares are approximate.", "A shell's centre is the mean energy of the middle 80% of its filled states, over all its element's atoms, and its marks are the means around their 10% and 90% points. Its count includes its share of the bonds, so a formally empty shell has one too.", "Energies are from the valence-band top, and states are counted down to −17 eV. A shell may have gaps between its marks, so its centre is a mean and needn't be a level. Weight in a distant band can pull a mark far out, and the centre too.", "The shares of the highest filled and the lowest empty state are means over any states that are degenerate with them. Those within 0.3 eV can differ, since a flatter band nearby can outweigh that state.", "These states are calculated without spin–orbit coupling, which would split Po 6p.", "The remaining notes are on the crystal's structure and ground state.", "Nearly all the compounds of Po from which the hull is built are copies of like elements' compounds, so a missing competing phase is likelier than usual.", "Without spin–orbit coupling, the gap in r²SCAN+rVV10 of a compound of Pb, Bi or Po can be far wider than the real one, as it is in PbTe and Bi₂Te₃.", "With spin–orbit coupling a gap in r²SCAN+rVV10 is usually too narrow, so it needn't be nearer the real one than the gap without."], "caution": "Some of these results are doubtful; see the notes after them.", "structure": {"origin_choice": 2, "cell": {"a": 4.615, "c": 7.499}, "sites": [["Na", "2c", 0.25, 0.25, 0.3431], ["Li", "2a", 0.75, 0.25, 0], ["Po", "2c", 0.25, 0.25, 0.7699]], "relaxed_in": "r²SCAN+rVV10", "starting_structure": "a guess, made by putting other elements into another crystal's structure, with its cell estimated from like compounds, by learned potentials and a fit to DFT's volumes"}, "values": {"filled_shells": {"Po 6p": {"electrons_per_atom": 5.3, "centre_eV": -1.39, "lower_mark_eV": -2.5, "upper_mark_eV": -0.4}}, "shares_within_0.3_eV_of_the_valence_band_top_percent": {"Po 6p": 98, "the rest": 2}, "shares_within_0.3_eV_of_the_conduction_band_bottom_percent": {"Po 6p": 7, "the rest": 93}, "shares_of_the_highest_filled_state_percent": {"Po 6p": 99, "the rest": 1}, "shares_of_the_lowest_empty_state_percent": {"the rest": 100}}, "ground_state": {"method": "r²SCAN+rVV10", "program": "our DFT code", "energy_above_hull_meV_per_atom": 0, "magnetic_order": "none"}, "notes_on_the_results": {"notes": ["At the conduction-band bottom the band is so light that few k-points lie near it, so the shares within 0.3 eV of it may be off by 10 points.", "The rest of the states lies in shells that aren't named, such as most elements' outer s, or in no orbital, as between the atoms. At the conduction-band bottom it is so large that the named shells are a poor description. Most metals' empty p shells aren't projected on, so their neighbours' counts and shares take in part of that weight."]}, "run_times": {"this_property": ["Our DFT code, r²SCAN+rVV10 single point with density of states (6 atoms, 144 k-points, 1,152-point k-mesh for the density of states): 16 s on 16 vCPUs (Intel Xeon)."]}}